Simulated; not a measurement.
{"formula": "CaZrO3", "space_group": "R3c", "property": "Seebeck coefficient against doping and temperature", "of": {"carriers": "electrons"}, "method": {"name": "Boltzmann equation at a constant relaxation time, on r²SCAN's bands with spin–orbit coupling", "program": "The DFT code and BoltzTraP2 26.3.1", "known_error": "In our only tests with gaps over 1 eV in r²SCAN, on three oxides and TiCoSb, whose gaps reach 2.2 eV, it fell short of all 14 measured coefficients, typically by a third."}, "notes": ["BoltzTraP2 interpolated the bands from 177 k-points that symmetry leaves distinct, and misses further points near the edges by about 2 meV.", "Each mass is that of one parabolic band with as many electrons and the same conductivity or Seebeck coefficient.", "The values without an axis are for grains of all orientations side by side.", "While one sign of carrier conducts, the coefficient depends on how the relaxation time changes with energy, and not on its length. The second set of values has scattering in proportion to the density of states, which in doped crystals missed measurements by more, nearly always falling short, and sometimes had the wrong sign.", "Doping only moves the Fermi level in the static crystal's bands, which is crude at 10²¹ per cm³. Phonon drag and polarons are left out, and whether the crystal can be so doped or so heated isn't calculated.", "The remaining notes are on the crystal's structure and ground state.", "The gap in r²SCAN is typically 20 to 30% too narrow, by our tests."], "caution": "Some of these results are doubtful; see the notes after them.", "structure": {"cell": {"a": 5.653, "c": 14.361}, "sites": [["Ca", "6a", 0, 0, 0], ["Zr", "6a", 0, 0, 0.2253], ["O", "18b", 0.075, 0.3481, 0.2942]], "relaxed_in": "r²SCAN", "starting_structure": "a calculated one from the Open Quantum Materials Database"}, "values": {"net_doping_per_cm3": [1e+18, 1e+19, 1e+20, 1e+21], "seebeck_coefficient_microvolt_per_K": {"300 K": [-644, -446, -253, -104], "600 K": [-755, -557, -361, -184], "900 K": [-814, -616, -418, -228]}, "seebeck_coefficient_with_scattering_by_density_of_states_microvolt_per_K": {"300 K": [-591, -393, -198, -55], "600 K": [-681, -483, -287, -114], "900 K": [-742, -544, -347, -164]}, "seebeck_coefficient_by_axis_microvolt_per_K": {"a": {"300 K": [-650, -453, -260, -115], "600 K": [-770, -572, -376, -197], "900 K": [-826, -628, -430, -238]}, "c": {"300 K": [-639, -441, -248, -93], "600 K": [-741, -543, -347, -170], "900 K": [-801, -603, -406, -217]}}, "conductivity_over_relaxation_time_1e18_per_ohm_m_s": {"300 K": [0.013, 0.13, 1.3, 12], "600 K": [0.012, 0.12, 1.2, 12], "900 K": [0.011, 0.11, 1.1, 11]}, "conductivity_over_relaxation_time_by_axis_1e18_per_ohm_m_s": {"a": {"300 K": [0.0086, 0.086, 0.85, 8.6], "600 K": [0.0087, 0.087, 0.88, 8.9], "900 K": [0.0087, 0.087, 0.87, 8.7]}, "c": {"300 K": [0.022, 0.22, 2.2, 19], "600 K": [0.019, 0.19, 1.9, 17], "900 K": [0.017, 0.17, 1.7, 16]}}, "fermi_level_above_the_conduction_band_bottom_eV": {"300 K": [-0.13, -0.07, -0.01, 0.1], "600 K": [-0.32, -0.2, -0.08, 0.07], "900 K": [-0.54, -0.36, -0.18, 0.02]}, "conductivity_mass_in_electron_masses": {"300 K": [2.1, 2.1, 2.2, 2.3], "600 K": [2.3, 2.3, 2.3, 2.4], "900 K": [2.5, 2.5, 2.5, 2.6]}, "seebeck_mass_in_electron_masses": {"300 K": [3.2, 3.2, 3.2, 3.7], "600 K": [3.8, 3.8, 3.8, 4.2], "900 K": [4.0, 4.0, 4.0, 4.1]}, "highest_power_factor_over_relaxation_time_1e10_W_per_m_K2_s": {"300 K": 13, "600 K": 40, "900 K": 57}, "doping_at_that_power_factor_per_cm3": {"300 K": 1e+21, "600 K": 1e+21, "900 K": 1e+21}, "seebeck_coefficient_at_that_power_factor_microvolt_per_K": {"300 K": -104, "600 K": -184, "900 K": -228}, "gap_of_these_bands_eV": 4.94}, "ground_state": {"method": "r²SCAN", "program": "dft", "energy_above_hull_meV_per_atom": 12, "magnetic_order": "none"}, "notes_on_the_results": {"notes": ["The bands have a gap of 4.94 eV, against a gap of 4.98 eV without spin–orbit coupling.", "Within 0.3 eV of their bottom, the conduction bands have minima at a point near k = (0.01, 0.14, 0.05) (one valley, in one spin–orbit branch), at Γ (one valley, in one spin–orbit branch, 0.05 eV higher), at Γ (one valley, 0.12 eV higher) and at Γ (one valley, 0.18 eV higher). Here k is in the reciprocal axes of the conventional cell. Valleys with a barrier of under 15 meV between them count as one. Where the coupling parts the spins, a valley that is named for a point may lie beside it.", "The highest power factor is sought among the dopings of 10¹⁷ to 10²¹ per cm³ that give the coefficient the carriers' own sign, and leave the Fermi level within 0.5 eV of the gap. At 300, 600 and 900 K it is still rising at one of those limits.", "The remaining notes are on the crystal's structure and ground state.", "The crystal lies 12 meV per atom above another structure of this formula, a measured one (COD 1532747) in space group Pnma."]}, "run_times": {"this_property": ["r²SCAN+SOC single point with band energies, 2 runs (10 atoms, 4×4×4 k-mesh): 9 s (bands at 44 k-points) and 28 s (bands at 173 k-points) on 16 vCPUs (AMD EPYC).", "BoltzTraP2, band interpolation and Boltzmann transport (10 atoms, 26 bands, 177 irreducible k-points): 11 s on 4 vCPUs (AMD EPYC).", "BoltzTraP2, band interpolation and search for valleys (10 atoms, 26 bands, 177 irreducible k-points): 4 s on 4 vCPUs (AMD EPYC).", "Together these used 11 vCPU-minutes."]}}